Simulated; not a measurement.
{"formula": "Sc6Ge2AsS3", "space_group": "C2/m", "property": "optical response and colour of a metal", "method": {"name": "r²SCAN", "program": "dft", "known_error": "In our tests on 21 metals, its reflectance near 633 nm missed the measured one by 4 percentage points in the median, but by 19 to 28 in copper, TiN and AuAl₂, and in an earlier test by 38 in VN."}, "notes": ["The spectrum is that of independent particles, without local fields or spin–orbit coupling. The free electrons' damping isn't calculated, but taken as 0.1 eV. The transitions between bands are smeared by 0.1 eV, and their lifetimes, which would smooth peaks and dips, are left out.", "A reflectance is a flat surface's at normal incidence, and the colour is that of its mirror reflection in daylight. They and ε are means over polarisations. The film is free-standing and has that mean ε, and the sunlight is AM1.5G. The sphere is far smaller than the wavelength, and a value for a range is a mean over photon energy.", "The lowest plasmon is taken as the first energy at which ε₁ rises through zero with an ε₂ under 2, or under 5 if that zero is sharp. The strongest peak of energy loss can lie far higher. Over 8 eV ε₁ often grazes zero, so the plasmon can be many eV wide, and another zero could have counted. Its energy hasn't been tested against measurement."], "structure": {"cell": {"a": 16.576, "b": 3.791, "c": 7.618, "beta": 103.53}, "sites": [["Sc", "4i", 0.1665, 0, 0.5832], ["Sc", "4i", 0.1671, 0, 0.0865], ["Sc", "4i", 0.4979, 0, 0.7489], ["Ge", "4i", 0.3331, 0, 0.6662], ["As", "2a", 0, 0, 0], ["S", "2c", 0, 0, 0.5], ["S", "4i", 0.3345, 0, 0.1656]], "relaxed_in": "r²SCAN", "starting_structure": "a calculated one from the Alexandria database"}, "values": {"unscreened_plasma_energy_of_free_electrons_eV": 3.44, "least_unscreened_plasma_energy_over_polarisations_eV": 3.33, "polarisation_of_plasmon_and_onset": "none, as they are those of the mean ε", "lowest_plasmon_eV": 17.91, "interband_onset_eV": null, "reflectance_percent": {"450 nm": 36, "550 nm": 41, "633 nm": 42, "650 nm": 42}, "permittivity_at_633_nm": {"ε1": 5.4, "ε2": 13}, "interband_ε2": {"0.5 eV": 3.1, "0.75 eV": 8.3, "1 eV": 10, "1.25 eV": 12, "1.5 eV": 13, "2 eV": 13, "3 eV": 9.6, "5 eV": 7.0}, "colour_CIELAB": {"L*": 70, "a*": -1, "b*": 5, "C*": 5}, "sunlight_absorbed_by_an_opaque_piece_percent": 58, "daylight_through_a_10_nm_film_percent": 35, "width_of_hyperbolic_range_eV": 0.0, "absorption_of_a_small_sphere_in_water_um2_per_um3": {"400 to 700 nm": 17, "700 to 1350 nm": 6.5}, "mean_interband_ε2_from_800_to_2500_nm": 9.8}, "ground_state": {"method": "r²SCAN", "program": "dft", "energy_above_hull_meV_per_atom": 12, "magnetic_order": "none"}, "notes_on_the_results": {"notes": ["The free electrons' plasma energy is 3.44 eV (3.5 along b, 3.5 at 38° from c and 3.3 at 24° from a). The mean ε₁ first rises through zero at 0.76 eV, but with an ε₂ of 11 that is too damped to count as a plasmon. The lowest zero that is sharp, or has little loss, is the plasmon at 17.91 eV.", "Up to 8 eV, the mean ε₂ of the transitions between bands has a local peak of 13 at 1.8 eV. It is already over 1 at 0.3 eV, the lowest energy that is looked at, so no onset is given. A clear window, in which it stays under 1 just above the plasmon, is looked for only where the plasmon lies under 5 eV.", "At 633 nm, depending on the polarisation, the reflectance runs from 40 to 44%, a contrast of 5 points by the unrounded values.", "The absorption of a small sphere of it in water has no strong, clear peak between 0.5 and 5 eV, but rises to 46 μm² per μm³ by 5 eV. The sphere's plasmon needs ε₁ near −3.5 and a small ε₂.", "From 6.11 eV to 6.72 eV, ε₁ is negative for one polarisation and positive for another, and that is the widest of several such stretches. But to count as hyperbolic it has to be larger in size than ε₂ in both, and no such range is 0.05 eV wide. Within that stretch it comes nearest at 6.35 eV, where ε is −0.75 + 7.0i along b and 0.75 + 7.1i at 37° from a."]}, "run_times": {"this_property": ["r²SCAN single point with independent-particle optics (12 atoms, 288 k-points, 144-point k-mesh for the optics, 163 bands, k·p interpolation between the k-points): 48 s on 16 vCPUs (AMD EPYC)."]}}